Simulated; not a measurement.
{"film": "amorphous In–Ga–Zn oxide (In:Ga:Zn = 3:1:1)", "defect": "two H in an oxygen vacancy", "method": "Plane-wave PAW DFT in VASP 6.6.1, with the potentials In_d, Ga_d_GW, Zn, O and H, at 450 eV, in a periodic amorphous cell of about 72 metal atoms, made self-consistent at the one k-point (¼, ¼, ¼). Each run begins with a rough one in PBEsol, which in a charged cell gives a BRMIX warning, as it starts from neutral atoms. Every run is a single point at a structure that r²SCAN relaxed in our DFT code, in a cell that a learned potential had quenched. A defect's structure is a minimum from a search about one site. It needn't be the lowest there, nor its charge the stable one. The cell has one defect for about 100 O, and a uniform background cancels any charge. Its O are matched to the perfect film's by the least movement, which also names any vacant site, and a distance from the defect is from the nearest of that site and its H. r²SCAN and LAK are meta-GGAs, and HSE06 is a screened hybrid. A quadrupole coupling, as NMR sees it, is C_Q = eQV_zz/h, where V_zz is the largest principal value in size of the electric field gradient at the nucleus, with the atoms at rest and no spin. η is that tensor's asymmetry, from 0 to 1, and near 1 the sign of C_Q means little. Q is 2.85783 for ²H, −25.58 for ¹⁷O, 772 for ¹¹⁵In, 107 for ⁷¹Ga and 122 for ⁶⁷Zn, in mb (Pyykkö, Mol. Phys. 116, 1328, 2018), the last good to 8%. The cores are frozen, so their polarisation is left out. The atoms described are any H, any hydroxyl's O, the nearest metal to any H on metal and, where electrons are trapped, the nearby metal or pair of metals whose spheres gain most s electrons in r²SCAN. Beside an H, those must also match the metals that hold the electrons in our DFT code. If that leaves no O or no metal, the most changed one is added, which is that within 4 Å whose 1s level the defect moves most, up or down. In, Ga and Zn count as bonded to O within 2.65, 2.35 and 2.5 Å, and to H within 2.45, 2.2 and 2.25, and H to O within 1.3.", "film's_making": "The film is modelled by 8 cubic, periodic and stoichiometric cells of 168 atoms, with no surface and no hydrogen of their own. A learned potential cooled each from a melt, at 10 K/ps from 1,900 to 700 K, at no pressure. r²SCAN relaxed the cells to zero pressure, though a cube keeps a shear stress of about 1 GPa, and aged them: it put a vacancy (neutral, and +2) or a proton at each O, or a hydride beside each metal atom, relaxed, undid that and relaxed again, and kept any form that was over 0.04 eV lower with no O–O or metal–metal bond. A wider search can still find lower ones. A sputtered or ALD film isn't made so, and its structure may differ.", "known_errors": "Against PySCF's r²SCAN with all electrons in 11 small molecules, the gradients at In, Ga and Zn were on average 10 to 12% too small with the usual potentials, and 2 to 4% with semicore ones, which free the next s and p shells. With either they were about 4% too small at O, and 3% too large at H. In four cells of amorphous InGaZnO₄, semicore potentials raised In's by 10%, Ga's by 9% and Zn's by 4%. No value here is corrected for that. In five defects' cells with the usual potentials, a cutoff of 600 eV or four k-points moved an element's in r²SCAN by under 1% on average. No larger cell was tried, and no second code has repeated a film.", "lab_check": "Against seven measured couplings of Zn, Ga and O in crystalline oxides and hydroxides, r²SCAN's median miss was 20%, which misses our bar of 15%, LAK's 20% and HSE06's 18%. r²SCAN's were 20 to 26% too small at three Ga, 43% at the one Zn, and up to 17% too large at three O. With semicore potentials, which we tried afterwards, its median miss was 18%. We found none at In or H, or in a film.", "series": "Quadrupole couplings: pairs of H in oxygen vacancies in amorphous In–Ga–Zn oxide (In:Ga:Zn = 3:1:1)", "cell": {"name": "cell 5, site 107", "atoms_with_no_defect": "In42 Ga14 Zn14 O98", "side_Å": 13.07, "film's_density_g/cm³": 6.27}, "charge": "0", "hydrogen_is": "two H on metals", "metals_about_the_vacant_site_in_the_perfect_film": "In3Zn", "atoms_within_4_Å_of_the_defect_or_described_below,_by_their_numbers_in_this_cell,_xyz_in_Å": "the vacant site: -0.24 0.82 -0.53; H 167: 0.00 0.00 0.00; H 168: -1.18 1.62 -1.12; Zn 59: -0.23 2.98 -1.36; In 31: -1.13 0.81 1.32; In 24: -1.72 -0.17 -1.62; In 5: 1.69 -0.75 -0.94; O 74: -1.73 1.14 -3.49; O 96: 1.86 -1.34 1.11; O 77: 0.24 -0.77 -2.52; O 93: -1.69 2.84 1.15; O 95: -2.91 0.13 0.19; O 110: -1.70 4.02 -2.25; O 92: -0.80 -1.40 2.21; O 104: 0.72 1.41 2.30; O 137: -1.41 -2.26 -0.84; O 127: 1.10 2.40 -2.69; Zn 68: 2.00 1.99 0.93; Zn 57: -0.51 -2.81 0.86; O 88: 2.77 1.15 -0.63; In 4: -3.09 2.77 -3.19; O 126: 0.90 3.61 0.18; In 19: 0.31 0.78 -4.07; In 17: 1.14 -1.58 3.10; Zn 65: -3.21 -1.73 0.51; O 130: -4.72 2.62 -1.64; O 87: -3.31 -0.93 -2.77; O 120: 1.71 -3.09 -1.66; Ga 52: -3.24 3.83 1.38; In 34: -0.13 -2.93 -2.60; O 83: -2.08 0.70 3.29; In 15: -4.88 1.15 0.33", "nuclei": [{"nucleus": "²H of atom 167", "is": "an H on metal", "neighbours_(and_how_many_O_each_metal_has)": "In at 1.91 Å (5 O), In at 2.08 Å (5 O), In at 2.37 Å (5 O); nearest O at 2.55 and 2.64 Å; H at 2.30 Å", "C_Q_MHz": {"r²SCAN": 0.048, "LAK": 0.05, "HSE06": 0.05}, "η": {"r²SCAN": 0.31, "LAK": 0.31, "HSE06": 0.3}}, {"nucleus": "²H of atom 168", "is": "an H on metal", "neighbours_(and_how_many_O_each_metal_has)": "Zn at 1.67 Å (3 O), In at 1.94 Å (5 O); nearest O at 2.49 and 2.62 Å; H at 2.30 Å", "C_Q_MHz": {"r²SCAN": 0.068, "LAK": 0.07, "HSE06": 0.071}, "η": {"r²SCAN": 0.15, "LAK": 0.16, "HSE06": 0.14}}, {"nucleus": "¹⁷O of atom 120", "is": "the most changed O within 4 Å", "neighbours_(and_how_many_O_each_metal_has)": "In at 2.08 Å (5 O), In at 2.22 Å (6 O), In at 2.44 Å (5 O), In at 2.52 Å (5 O)", "from_the_defect_Å": 3.9, "in_the_perfect_film": "In at 2.08 Å (5 O), In at 2.12 Å (6 O), In at 2.26 Å (5 O)", "moved_from_there_Å": 0.39, "in_the_perfect_film_in_r²SCAN": {"C_Q_MHz": -4.01, "η": 0.79}, "C_Q_MHz": {"r²SCAN": -3.44, "LAK": -3.2, "HSE06": -3.65}, "η": {"r²SCAN": 0.51, "LAK": 0.48, "HSE06": 0.53}}, {"nucleus": "¹¹⁵In of atom 31", "is": "the nearest metal to an H on metal", "neighbours": "O at 2.12, 2.17, 2.19, 2.21 and 2.40 Å; H at 1.91 Å; nearest metal In at 3.12 Å", "from_the_defect_Å": 1.91, "in_the_perfect_film": "O at 2.12, 2.12, 2.18, 2.20, 2.23 and 2.34 Å; nearest metal In at 3.14 Å", "moved_from_there_Å": 0.08, "in_the_perfect_film_in_r²SCAN": {"C_Q_MHz": -110, "η": 0.2}, "C_Q_MHz": {"r²SCAN": 124, "LAK": 124, "HSE06": 129}, "η": {"r²SCAN": 0.77, "LAK": 0.78, "HSE06": 0.7}}, {"nucleus": "⁶⁷Zn of atom 59", "is": "the nearest metal to an H on metal", "neighbours": "O at 1.97, 2.00 and 2.01 Å; H at 1.67 Å; nearest metal Zn at 3.29 Å", "from_the_defect_Å": 1.67, "in_the_perfect_film": "O at 2.00, 2.01, 2.02 and 2.07 Å; nearest metal Zn at 3.22 Å", "moved_from_there_Å": 0.27, "in_the_perfect_film_in_r²SCAN": {"C_Q_MHz": 9.2, "η": 0.49}, "C_Q_MHz": {"r²SCAN": -9.6, "LAK": -9.7, "HSE06": -9.8}, "η": {"r²SCAN": 0.83, "LAK": 0.84, "HSE06": 0.79}}], "other_atoms_within_4_Å": {"columns": "the atom (and its neighbours), its distance from the defect in Å, C_Q in MHz in the perfect film in r²SCAN, the same here in r²SCAN, LAK and HSE06, and η here in r²SCAN", "rows": ["In 24 (5 O and 2 H, was 6 O) 1.94 157 -106 -106 -110 0.62", "In 5 (5 O and 1 H, was 5 O) 2.08 -197 -198 -196 -208 0.36", "O 74 (In3Ga) 2.49 -1.17 1.86 1.67 1.98 0.72", "O 96 (In2Ga) 2.55 4.88 4.98 4.62 5.26 0.52", "O 77 (In4) 2.59 3.30 2.12 2.02 2.21 0.57", "O 93 (In2Ga) 2.63 -3.56 4.43 4.16 4.66 0.90", "O 95 (In3Zn) 2.63 1.59 1.31 1.23 1.43 0.80", "O 110 (In2Zn) 2.70 6.16 5.62 5.18 5.86 0.14", "O 92 (In2GaZn) 2.74 -2.08 -2.27 -2.19 -2.33 0.85", "O 104 (In2Zn) 2.79 -4.14 4.61 4.28 4.82 0.89", "O 137 (In3Zn2, was In3Zn) 2.79 -1.41 -1.29 -1.26 -1.35 0.41", "O 127 (In2Zn2) 2.88 2.84 2.75 2.66 2.86 0.81", "Zn 68 (4 O) 2.92 -17.3 -19.7 20.1 -20.5 0.99", "Zn 57 (4 O) 2.98 15.2 17.8 18.3 18.2 0.23", "O 88 (In3Zn) 3.03 2.79 2.63 2.57 2.66 0.36", "In 4 (5 O) 3.04 -191 -157 -155 -167 0.47", "O 126 (In2Zn2) 3.10 2.21 -2.49 -2.42 -2.53 0.78", "In 19 (6 O) 3.41 -121 -133 -131 -141 0.81", "In 17 (5 O) 3.66 205 200 197 211 0.49", "Zn 65 (4 O, was 3 O) 3.68 54.3 38.7 39.4 39.1 0.20", "O 130 (In3Zn) 3.71 -2.72 -2.77 -2.68 -2.86 0.34", "O 87 (In2Ga) 3.72 5.98 6.03 5.66 6.29 0.52", "Ga 52 (4 O) 3.91 -7.2 -8.0 -8.2 -8.4 0.27", "In 34 (5 O) 3.92 366 398 392 420 0.66", "O 83 (In3Ga) 3.96 1.74 1.80 1.71 1.85 0.73", "In 15 (6 O) 4.00 -397 -407 -404 -430 0.07"]}, "run_times": ["r²SCAN ground state, with core levels and field gradients, in VASP, 2 runs (168 to 169 atoms): 855 to 1,169 s each on 16 vCPUs (AMD EPYC).", "LAK ground state, with core levels and field gradients, in VASP (169 atoms): 480 s on 16 vCPUs (AMD EPYC).", "HSE06 ground state, with core levels and field gradients, in VASP (169 atoms): 2,930 s on 16 vCPUs (Intel Xeon)."]}